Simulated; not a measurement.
{"formula": "Ba3As2P", "space_group": "P-62m", "property": "band gap under pressure", "method": {"name": "r²SCAN+rVV10, from cells of slightly less and more volume with the shape and atoms relaxed, at 0 K", "program": "dft", "known_error": "In our tests of r²SCAN on nine mostly stiff crystals without moments, the gap's dE/d ln V was on average 1.0 eV from the measured one and its dE/dP 7 meV per GPa, though a soft crystal's error per GPa can be many times that."}, "caution": "Some of these results are doubtful; see the notes after them.", "structure": {"cell": {"a": 8.61, "c": 6.492}, "sites": [["Ba", "3f", 0.2983, 0, 0], ["Ba", "3g", 0.6453, 0, 0.5], ["As", "4h", "1/3", "2/3", 0.1951], ["P", "2e", 0, 0, 0.3267]], "relaxed_in": "r²SCAN+rVV10", "starting_structure": "a calculated one from the Open Quantum Materials Database"}, "values": {"gap_slope_with_pressure_meV_per_GPa": 14.6, "gap_slope_with_log_volume_eV": -0.57, "least_direct_gap_slope_with_log_volume_eV": 0.64, "hydrostatic_bulk_modulus_GPa": 39.2}, "ground_state": {"method": "r²SCAN+rVV10", "program": "dft", "energy_above_hull_meV_per_atom": 9, "band_gap_eV": 0.61, "magnetic_order": "none"}, "notes_on_the_results": {"notes": ["With 2% less and more volume (steps of 0.02 in ln V), and the shape and atoms relaxed, the pressure changes by +0.82 and −0.75 GPa, which is a bulk modulus of 39.2 GPa. Each 1% of volume changes a by 0.33% and c by 0.34%.", "The r²SCAN+rVV10 gap changes by +11 meV when squeezed and by −12 meV when stretched, so dE/d ln V is −0.57 eV and dE/dP is 14.6 meV per GPa.", "The least direct gap changes by −14 meV when squeezed and by +11 meV when stretched, so its dE/d ln V is 0.64 eV and its dE/dP is −16.4 meV per GPa.", "A slope of under 1 eV in the volume is within the method's error, so even its sign is unsure.", "The remaining notes are on the crystal's structure and ground state.", "At its size, the gap in r²SCAN+rVV10 is typically 20 to 40% too narrow, by our tests, and can be under half the real one."]}, "run_times": {"this_property": ["r²SCAN+rVV10 relaxation in a fixed cell, 5 runs (12 atoms, 150 k-points): from 8 s (1 step) to 24 s (4 steps) on 16 vCPUs (AMD EPYC), summing to 93 s.", "r²SCAN+rVV10 single point with band energies, 3 runs (12 atoms, 80 k-points, bands at 28 k-points): 12 to 13 s each on 16 vCPUs (AMD EPYC), summing to 37 s.", "Together these used 35 vCPU-minutes."]}}